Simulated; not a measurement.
{"formula": "Mg2GeSe4", "space_group": "Pnma", "property": "formation and cohesive energy", "units": {"formation energy": "eV per atom", "cohesive energy": "eV per atom"}, "notes": ["These energies are for 0 K, without zero-point motion, and without spin–orbit coupling unless their method names it.", "The starting structure is a calculated one from the Materials Project, with 28 atoms in the primitive cell.", "A method without structure_from relaxed the crystal itself. Its time sums all of its runs on this crystal, with any search of magnetic orders. A method with structure_from starts from that ground state, whose runs its time leaves out, and so does one with relaxed_again_from, which then relaxes the crystal by its own method. Runs on elements and free atoms, which many crystals share, are mostly left out too. Machines differ, so like runs' times can differ severalfold. K-points are counted before symmetry."], "calculated": {"the local density approximation": [{"method": "LDA", "program": "our DFT code", "notes": ["Its PAW files were made for PBE, and in tests two programs' LDA formation energies typically differed by 0.01 eV per atom, and by 0.02 in oxides."], "values": {"formation energy": -0.839}, "vCPU_hours": 0.25, "longest_run": "Our DFT code, LDA single point (28 atoms, 18 k-points, spin-polarised): 27 s on 4 vCPUs (AMD EPYC)"}], "GGAs": [{"method": "AM05", "program": "VASP 6.6.1", "values": {"formation energy": -0.82}}, {"method": "BLYP", "program": "our DFT code", "values": {"formation energy": -0.88}, "vCPU_hours": 0.3, "longest_run": "Our DFT code, BLYP single point (28 atoms, 18 k-points, spin-polarised): 41 s on 4 vCPUs (AMD EPYC)"}, {"method": "PBE", "program": "VASP 6.6.1", "values": {"formation energy": -0.837}}, {"method": "PBE", "program": "our DFT code", "values": {"formation energy": -0.84}, "vCPU_hours": 0.28, "longest_run": "Our DFT code, PBE single point (28 atoms, 18 k-points, spin-polarised): 41 s on 4 vCPUs (AMD EPYC)"}, {"method": "PBEsol", "program": "our DFT code", "values": {"formation energy": -0.834}, "vCPU_hours": 0.27, "longest_run": "Our DFT code, PBEsol single point (28 atoms, 18 k-points, spin-polarised): 29 s on 4 vCPUs (AMD EPYC)"}, {"method": "PBEsol", "program": "VASP 6.6.1", "values": {"formation energy": -0.83}}, {"method": "revPBE", "program": "our DFT code", "values": {"formation energy": -0.802}, "vCPU_hours": 0.34, "longest_run": "Our DFT code, revPBE single point (28 atoms, 18 k-points, spin-polarised): 42 s on 4 vCPUs (AMD EPYC)"}, {"method": "RPBE", "program": "our DFT code", "values": {"formation energy": -0.79}, "vCPU_hours": 0.29, "longest_run": "Our DFT code, RPBE single point (28 atoms, 18 k-points, spin-polarised): 41 s on 4 vCPUs (AMD EPYC)"}], "GGAs with dispersion forces": [{"method": "BEEF-vdW", "program": "VASP 6.6.1", "values": {"formation energy": -0.845}}, {"method": "optB86b-vdW", "program": "VASP 6.6.1", "values": {"formation energy": -0.857}}, {"method": "optB88-vdW", "program": "VASP 6.6.1", "values": {"formation energy": -0.888}}, {"method": "PBE+D3", "program": "our DFT code", "values": {"formation energy": -0.848}, "vCPU_hours": 0.36, "longest_run": "Our DFT code, PBE+D3 single point (28 atoms, 18 k-points, spin-polarised): 41 s on 4 vCPUs (AMD EPYC)"}, {"method": "rev-vdW-DF2", "program": "VASP 6.6.1", "values": {"formation energy": -0.851}}, {"method": "revPBE+D3", "program": "our DFT code", "values": {"formation energy": -0.855}, "vCPU_hours": 0.34, "longest_run": "Our DFT code, revPBE+D3 single point (28 atoms, 18 k-points, spin-polarised): 40 s on 4 vCPUs (AMD EPYC)"}, {"method": "rVV10", "program": "VASP 6.6.1", "values": {"formation energy": -0.819}}, {"method": "vdW-DF-cx", "program": "VASP 6.6.1", "values": {"formation energy": -0.849}}, {"method": "vdW-DF2", "program": "VASP 6.6.1", "values": {"formation energy": -0.871}}, {"method": "vdW-DF3-opt2", "program": "VASP 6.6.1", "values": {"formation energy": -0.845}}], "meta-GGAs": [{"method": "LAK", "program": "VASP 6.6.1", "values": {"formation energy": -0.924}}, {"method": "MS2", "program": "VASP 6.6.1", "values": {"formation energy": -0.931}}, {"method": "OFR2", "program": "VASP 6.6.1", "notes": ["In our tests this functional took one or more elements, which it isn't run on, to energies that seem too low by over 0.1 eV per atom. A compound could do the same."], "values": {"formation energy": -0.887}}, {"method": "revTPSS", "program": "VASP 6.6.1", "notes": ["In our tests this functional took one or more elements, which it isn't run on, to energies that seem too low by over 0.1 eV per atom. A compound could do the same."], "values": {"formation energy": -0.927}}, {"method": "r²SCAN", "program": "our DFT code", "values": {"formation energy": -0.992, "cohesive energy": 3.48}, "vCPU_hours": 0.33, "longest_run": "Our DFT code, r²SCAN single point (28 atoms, 18 k-points, spin-polarised): 48 s on 4 vCPUs (AMD EPYC)"}, {"method": "r²SCAN", "program": "VASP 6.6.1", "values": {"formation energy": -0.992, "cohesive energy": 3.48}}, {"method": "r²SCAN", "program": "ABINIT 10.8.3", "values": {"formation energy": -0.99}}, {"method": "r²SCAN+D3", "program": "our DFT code", "values": {"formation energy": -1.002}, "vCPU_hours": 0.52, "longest_run": "Our DFT code, r²SCAN+D3 single point (28 atoms, 18 k-points, spin-polarised): 38 s on 4 vCPUs (AMD EPYC)"}, {"method": "r²SCAN+D4", "program": "our DFT code", "values": {"formation energy": -1.006}, "vCPU_hours": 0.29, "longest_run": "Our DFT code, r²SCAN+D4 single point (28 atoms, 18 k-points, spin-polarised): 38 s on 4 vCPUs (AMD EPYC)"}, {"method": "r²SCAN+rVV10", "program": "our DFT code", "values": {"formation energy": -0.992, "cohesive energy": 3.63}, "vCPU_hours": 0.36, "longest_run": "Our DFT code, r²SCAN+rVV10 single point (28 atoms, 18 k-points, spin-polarised): 21 s on 16 vCPUs (Intel Xeon)"}, {"method": "r²SCAN-L", "program": "VASP 6.6.1", "notes": ["In our tests this functional took one or more elements, which it isn't run on, to energies that seem too low by over 0.1 eV per atom. A compound could do the same."], "values": {"formation energy": -0.932}}, {"method": "SCAN", "program": "VASP 6.6.1", "values": {"formation energy": -0.958}}], "hybrid functionals": [{"method": "B3LYP", "program": "our DFT code", "values": {"formation energy": -0.995}, "vCPU_hours": 1.4, "longest_run": "Our DFT code, B3LYP relaxation (28 atoms, 8 k-points, 6 steps): 91 s on 16 vCPUs (AMD EPYC)"}, {"method": "HSE06", "program": "our DFT code", "values": {"formation energy": -0.963}, "vCPU_hours": 1.3, "longest_run": "Our DFT code, HSE06 relaxation (28 atoms, 8 k-points, 5 steps): 2.1 min on 16 vCPUs (Intel Xeon)"}, {"method": "HSE06", "program": "VASP 6.6.1", "values": {"formation energy": -0.969}}, {"method": "HSE06+D3", "program": "our DFT code", "values": {"formation energy": -0.993}, "vCPU_hours": 1.2, "longest_run": "Our DFT code, HSE06+D3 relaxation (28 atoms, 8 k-points, 6 steps): 84 s on 16 vCPUs (AMD EPYC)"}, {"method": "HSEsol", "program": "our DFT code", "values": {"formation energy": -0.978}, "vCPU_hours": 7.0, "longest_run": "Our DFT code, HSEsol relaxation (28 atoms, 8 k-points, 5 steps): 16 min on 16 vCPUs (Intel Xeon)"}, {"method": "PBE0", "program": "our DFT code", "values": {"formation energy": -0.972}, "vCPU_hours": 1.3, "longest_run": "Our DFT code, PBE0 relaxation (28 atoms, 8 k-points, 5 steps): 91 s on 16 vCPUs (AMD EPYC)"}, {"method": "r²SCAN0", "program": "our DFT code", "values": {"formation energy": -1.065}, "vCPU_hours": 1.4, "longest_run": "Our DFT code, r²SCAN0 relaxation (28 atoms, 8 k-points, 5 steps): 2.3 min on 16 vCPUs (AMD EPYC)"}, {"method": "r²SCANh", "program": "our DFT code", "values": {"formation energy": -1.024}, "vCPU_hours": 1.2, "longest_run": "Our DFT code, r²SCANh relaxation (28 atoms, 8 k-points, 5 steps): 85 s on 16 vCPUs (AMD EPYC)"}]}}